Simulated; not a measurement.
{"formula": "CaMgPtGa", "space_group": "C2/m", "property": "optical response and colour of a metal", "method": {"name": "r²SCAN", "program": "dft", "known_error": "In our tests on 21 metals, its reflectance near 633 nm missed the measured one by 4 percentage points in the median, but by 19 to 28 in copper, TiN and AuAl₂, and in an earlier test by 38 in VN."}, "notes": ["The spectrum is that of independent particles, without local fields or spin–orbit coupling. The free electrons' damping isn't calculated, but taken as 0.1 eV. The transitions between bands are smeared by 0.1 eV, and their lifetimes, which would smooth peaks and dips, are left out.", "A reflectance is a flat surface's at normal incidence, and the colour is that of its mirror reflection in daylight. They and ε are means over polarisations. The film is free-standing and has that mean ε, and the sunlight is AM1.5G. The sphere is far smaller than the wavelength, and a value for a range is a mean over photon energy.", "The lowest plasmon is taken as the first energy at which ε₁ rises through zero with an ε₂ under 2, or under 5 if that zero is sharp. The strongest peak of energy loss can lie far higher. Over 8 eV ε₁ often grazes zero, so the plasmon can be many eV wide, and another zero could have counted. Its energy hasn't been tested against measurement."], "structure": {"cell": {"a": 10.375, "b": 4.279, "c": 7.569, "beta": 92.5}, "sites": [["Ca", "4i", 0.064, 0, 0.2758], ["Mg", "4i", 0.3395, 0, 0.0589], ["Pt", "4i", 0.221, 0, 0.7259], ["Ga", "4i", 0.3529, 0, 0.4389]], "relaxed_in": "r²SCAN", "starting_structure": "a calculated one from the Open Quantum Materials Database"}, "values": {"unscreened_plasma_energy_of_free_electrons_eV": 4.44, "least_unscreened_plasma_energy_over_polarisations_eV": 3.34, "polarisation_of_plasmon_and_onset": "in the direction in which the crystal conducts best", "lowest_plasmon_eV": 12.06, "interband_onset_eV": null, "reflectance_percent": {"450 nm": 56, "550 nm": 54, "633 nm": 61, "650 nm": 63}, "permittivity_at_633_nm": {"ε1": -7.9, "ε2": 12}, "interband_ε2": {"0.5 eV": 63, "0.75 eV": 50, "1 eV": 33, "1.25 eV": 25, "1.5 eV": 21, "2 eV": 12, "3 eV": 7.1, "5 eV": 3.8}, "plasmonic_quality_−ε1/ε2_at_633_nm": 0.63, "colour_CIELAB": {"L*": 80, "a*": 4, "b*": 1, "C*": 4}, "sunlight_absorbed_by_an_opaque_piece_percent": 35, "daylight_through_a_10_nm_film_percent": 34, "width_of_hyperbolic_range_eV": 0.0, "absorption_of_a_small_sphere_in_water_um2_per_um3": {"400 to 700 nm": 25, "700 to 1350 nm": 5.2}, "mean_interband_ε2_from_800_to_2500_nm": 36}, "ground_state": {"method": "r²SCAN", "program": "dft", "energy_above_hull_meV_per_atom": 31, "magnetic_order": "none"}, "notes_on_the_results": {"notes": ["The free electrons' plasma energy is 4.44 eV (5.1 along b, 4.6 along c and 3.3 perpendicular to the bc plane). The plasmon is given for light polarised in the direction in which the crystal conducts best. With the transitions between bands, the lowest plasmon lies at 12.06 eV, where that polarisation's ε₁ rises through zero and ε₂, with the free electrons' part, is 0.91.", "For light polarised in the direction in which the crystal conducts best, the ε₂ of the transitions between bands is already over 1 at 0.3 eV, the lowest energy that is looked at, so no onset is given. A clear window, in which it stays under 1 just above the plasmon, is looked for only where the plasmon lies under 5 eV.", "At 633 nm, by axis, ε is −13 + 15i along b, −7.4 + 9.1i at 16° from c and −3.1 + 13i at 14° from a. Depending on the polarisation, the reflectance runs from 52 to 70%, a contrast of 18 points.", "Between 0.5 and 5 eV, a small sphere of it in water absorbs with its most prominent peak at 4.63 eV, where its cross-section for each volume is 110 μm² per μm³ and ε is −2.4 + 3.4i for the polarisation that absorbs most. The sphere's plasmon needs ε₁ near −3.5 and a small ε₂.", "From 6.14 eV to 6.67 eV, ε₁ is negative for one polarisation and positive for another, and that is the widest of several such stretches. But to count as hyperbolic it has to be larger in size than ε₂ in both, and no such range is 0.05 eV wide. Within that stretch it comes nearest at 6.32 eV, where ε is −0.99 + 3.1i along c and 0.35 + 3.9i along a."]}, "run_times": {"this_property": ["r²SCAN single point with independent-particle optics (8 atoms, 360 k-points, 122 bands, k·p interpolation between the k-points): 2.0 min on 4 vCPUs (AMD EPYC)."]}}